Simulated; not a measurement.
{"formula": "Nb2CoIr5", "space_group": "Amm2", "property": "Mössbauer parameters", "of": {"nucleus": "193Ir"}, "method": {"name": "r²SCAN", "program": "dft", "known_error": "These runs use the DFT code's usual PAW data, as the ground state did."}, "notes": ["The hyperfine field rests on the calculated magnetic order, leaves out its orbital and dipolar parts, which can be as large, and isn't given as a value. It has hardly been tested at this nucleus, and may be several times off.", "Spin–orbit coupling is left out, which can move the gradients at and beside Ir. In our tests it moved some heavy elements' by next to nothing, and Bi's in Bi₂Se₃ by over half.", "The gradients are those of the magnetic state, whose order, uneven filling of the orbitals or slight distortion can give a site a gradient or an asymmetry that the structure's symmetry forbids.", "Where the asymmetry is near 1, the signs and Vzz's axis say little.", "The remaining notes are on the crystal's structure and ground state.", "r²SCAN puts the magnetic metals Cr, Fe and Co too low in energy beside many of their compounds, so one that has been made can seem unstable, most of all where that element is among its competing phases.", "r²SCAN can give a metal moments that are too large, or that the real one lacks, and can choose the wrong order."], "values": {"sites": {"Ir1": {"isomer_shift_mm_per_s": 0.79, "quadrupole_splitting_mm_per_s": -1.76, "Vzz_1e21_V_per_m2": -10.7, "asymmetry": 0.63, "Vzz_axis": "along a", "contact_hyperfine_field_T": null}, "Ir2": {"isomer_shift_mm_per_s": 0.77, "quadrupole_splitting_mm_per_s": 2.03, "Vzz_1e21_V_per_m2": 11.4, "asymmetry": 0.99, "contact_hyperfine_field_T": null}, "Ir3": {"isomer_shift_mm_per_s": 0.82, "quadrupole_splitting_mm_per_s": 1.55, "Vzz_1e21_V_per_m2": 8.94, "asymmetry": 0.89, "Vzz_axis": "towards a neighbouring Nb", "contact_hyperfine_field_T": null}}, "mean_isomer_shift_mm_per_s": 0.79}, "structure": {"cell": {"a": 4.417, "b": 5.518, "c": 9.52}, "sites": [["Nb", "2a", 0, 0, 0], ["Nb", "2b", 0.5, 0, 0.3342], ["Co", "2a", 0, 0, 0.5015], ["Ir", "2b", 0.5, 0, 0.8283], ["Ir", "4d", 0, 0.2448, 0.7484], ["Ir", "4e", 0.5, 0.242, 0.5805]], "relaxed_in": "r²SCAN", "starting_structure": "a calculated one from the Open Quantum Materials Database"}, "ground_state": {"method": "r²SCAN", "program": "dft", "energy_above_hull_meV_per_atom": 8, "magnetic_order": "antiferromagnetic"}, "notes_on_the_results": {"notes": ["The parameters are for atoms at rest. Velocities are for the γ ray of 73 keV. The splitting has the sign of eQVzz, for the ground level's tabulated quadrupole moment Q of +751 mb (Stone, IAEA, INDC(NDS)-0833, 2021). A site's number counts its element's sites in the structure's order.", "At Ir1 the calculation gives a contact hyperfine field of size 1.3 T.", "At Ir2 the asymmetry is so near 1 that the quadrupole splitting and Vzz have no sign.", "At Ir2 the calculation gives a contact hyperfine field of size 4.1 T.", "At Ir3 the calculation gives a contact hyperfine field of size 12.7 T.", "By Löwdin's projections in the DFT code, Ir1's d orbitals hold 7.86 electrons, and dxy + dx²−y² − (dxz + dyz)/2 − dz² is 0.00, with z along the axis of Vzz; Ir2's d orbitals hold 7.91 electrons, and dxy + dx²−y² − (dxz + dyz)/2 − dz² is +0.05, with z along the axis of Vzz; Ir3's d orbitals hold 7.91 electrons, and dxy + dx²−y² − (dxz + dyz)/2 − dz² is +0.01, with z along the axis of Vzz. These counts move charge from anions to cations, so they compare only between sites with like neighbours, and to about 0.03 electron. A positive imbalance makes Vzz more positive, but uneven p orbitals, which aren't counted, often outweigh it.", "The isomer shift is against Ir metal, from the density at the nucleus by a straight line that is fitted to the measured shifts of 7 sites. So few sites make the known error itself unsure, and five of them are complex ions, which we calculated in salts of our own choice."]}, "run_times": {"this_property": ["r²SCAN single point with electric field gradients (16 atoms, 800 k-points, spin-polarised): 68 s on 16 vCPUs (AMD EPYC).", "r²SCAN single point with electric field gradients on a coarser k-mesh as a check (16 atoms, 378 k-points, spin-polarised): 99 s on 16 vCPUs (Intel Xeon).", "r²SCAN single point (16 atoms, 378 k-points, spin-polarised): 2.1 min on 16 vCPUs (AMD EPYC).", "Together these used 78 vCPU-minutes."]}}